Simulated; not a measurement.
{"formula": "Ba3Pd3Zn", "space_group": "C2/m", "property": "Bader charges", "method": {"name": "r²SCAN, with Bader's analysis of the density", "program": "our DFT code", "known_error": "In our tests on over 100 crystals, our DFT code's and VASP's mean charges of an element differed by 0.01 e in the median, and by about 0.3 e at most, in perchlorates, where our DFT code's match a calculation with all the electrons."}, "notes": ["Sites are numbered by element in the order of the structure's list, and are given only where an element's atoms differ by 0.05 e or more.", "A Bader charge is not an oxidation state: in a salt it's usually smaller, and in an alloy it also counts how the atoms share the space.", "Our own script averages the atoms' charges, and gives any maximum of the density on a bond between two like atoms of a non-metal or metalloid to those atoms.", "Electrons between the atoms, as in an electride, count as an atom's unless the density has a maximum there."], "structure": {"cell": {"a": 11.821, "b": 4.541, "c": 15.832, "beta": 111.55}, "sites": [["Ba", "4i", 0.0283, 0, 0.3847], ["Ba", "4i", 0.0985, 0, 0.9228], ["Ba", "4i", 0.2467, 0, 0.2352], ["Pd", "4i", 0.3594, 0, 0.4597], ["Pd", "4i", 0.3918, 0, 0.9203], ["Pd", "4i", 0.4369, 0, 0.7545], ["Zn", "4i", 0.2572, 0, 0.589]], "relaxed_in": "r²SCAN", "starting_structure": "a calculated one from the Alexandria database"}, "values": {"mean_charges_e": {"Ba": 1.14, "Pd": -1.14, "Zn": -0.01}, "charges_of_unlike_sites_e": {"Pd1": -0.98, "Pd2": -1.21, "Pd3": -1.22}, "mean_basin_volumes_Å3": {"Ba": 29.0, "Pd": 30.6, "Zn": 18.6}}, "ground_state": {"method": "r²SCAN", "program": "our DFT code", "energy_above_hull_meV_per_atom": 21, "magnetic_order": "none"}, "run_times": {"this_property": ["Our DFT code, r²SCAN single point with Bader charges (14 atoms, 288 k-points): 30 s on 16 vCPUs (AMD EPYC)."]}}